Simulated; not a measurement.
{"formula": "C23H15NO", "space_group": "P-1", "property": "Bader charges", "method": {"name": "r²SCAN+rVV10, with Bader's analysis of the density", "program": "our DFT code", "known_error": "In our tests on over 100 crystals, our DFT code's and VASP's mean charges of an element differed by 0.01 e in the median, and by about 0.3 e at most, in perchlorates, where our DFT code's match a calculation with all the electrons."}, "notes": ["Sites are numbered by element in the order of the structure's list, and are given only where an element's atoms differ by 0.05 e or more.", "A Bader charge is not an oxidation state: in a salt it's usually smaller, and in an alloy it also counts how the atoms share the space.", "Our own script averages the atoms' charges, and gives any maximum of the density on a bond between two like atoms of a non-metal or metalloid to those atoms."], "caution": "The crystal's structure or ground state is in some doubt; see the notes after the results.", "values": {"mean_charges_e": {"C": 0.06, "H": 0.07, "O": -1.18, "N": -1.22}, "charges_of_unlike_sites_e": {"C1": -0.02, "C2": -0.02, "C3": -0.02, "C4": -0.02, "C5": -0.05, "C6": 0.47, "C7": -0.03, "C8": -0.08, "C9": 0.03, "C10": -0.06, "C11": 0.0, "C12": -0.07, "C13": -0.09, "C14": -0.05, "C15": -0.03, "C16": -0.05, "C17": -0.06, "C18": 0.99, "C19": -0.02, "C20": 0.66, "C21": 0.02, "C22": -0.05, "C23": -0.03, "H1": 0.1, "H2": 0.07, "H3": 0.05, "H4": 0.09, "H5": 0.06, "H6": 0.08, "H7": 0.05, "H8": 0.07, "H9": 0.12, "H10": 0.06, "H11": 0.02, "H12": 0.09, "H13": 0.04, "H14": 0.02, "H15": 0.05}, "mean_basin_volumes_Å3": {"C": 9.8, "H": 6.5, "O": 18.9, "N": 16.1}}, "structure": {"cell": {"a": 9.085, "b": 9.684, "c": 9.92, "alpha": 111.68, "beta": 90.71, "gamma": 113.04}, "sites": [["C", "2i", 0.0021, 0.215, 0.108], ["C", "2i", 0.0605, 0.1451, 0.86], ["C", "2i", 0.0915, 0.3442, 0.6816], ["C", "2i", 0.1048, 0.9293, 0.1943], ["C", "2i", 0.1166, 0.4391, 0.5993], ["C", "2i", 0.117, 0.217, 0.0142], ["C", "2i", 0.1624, 0.8575, 0.9485], ["C", "2i", 0.1558, 0.9852, 0.6377], ["C", "2i", 0.179, 0.1517, 0.7575], ["C", "2i", 0.1835, 0.2573, 0.6708], ["C", "2i", 0.2189, 0.933, 0.1013], ["C", "2i", 0.2288, 0.4423, 0.5052], ["C", "2i", 0.2688, -0.0064, 0.5535], ["C", "2i", 0.2997, 0.2634, 0.5797], ["C", "2i", 0.3203, 0.3523, 0.4941], ["C", "2i", 0.3236, 0.6162, 0.021], ["C", "2i", 0.3519, 0.2307, 0.8385], ["C", "2i", 0.3614, 0.6773, 0.1824], ["C", "2i", 0.3964, 0.0182, 0.1664], ["C", "2i", 0.3895, 0.2939, 0.9961], ["C", "2i", 0.3967, 0.1682, 0.5899], ["C", "2i", 0.4404, 0.6299, 0.9373], ["C", "2i", 0.4668, 0.2416, 0.7528], ["H", "2i", 0.0003, 0.3401, 0.7512], ["H", "2i", 0.0479, 0.2724, 0.2258], ["H", "2i", 0.0463, 0.5095, 0.6098], ["H", "2i", 0.0518, 0.8745, 0.6267], ["H", "2i", 0.1463, 0.9851, 0.3129], ["H", "2i", 0.1956, 0.558, 0.9721], ["H", "2i", 0.2487, 0.8563, 0.8737], ["H", "2i", 0.2464, 0.5143, 0.4398], ["H", "2i", 0.2703, 0.8885, 0.463], ["H", "2i", 0.4073, 0.3539, 0.4202], ["H", "2i", 0.4178, 0.0115, 0.2718], ["H", "2i", 0.4104, 0.5819, 0.818], ["H", "2i", 0.4442, 0.1484, 0.1871], ["H", "2i", 0.4661, 0.9648, 0.0931], ["H", "2i", 0.4901, 0.1767, 0.5217], ["O", "2i", 0.253, 0.661, 0.2576], ["N", "2i", 0.2785, 0.2879, 0.0799]], "relaxed_in": "r²SCAN+rVV10", "starting_structure": "a measured one from the Crystallography Open Database"}, "ground_state": {"method": "r²SCAN+rVV10", "program": "our DFT code", "energy_above_hull_meV_per_atom": 223, "magnetic_order": "none"}, "notes_on_the_results": {"notes": ["The basins leave out 2% of the cell, where the density is under 0.001 electrons per bohr³.", "The remaining notes are on the crystal's structure and ground state.", "Its volume ends 6% smaller than in the measured structure from which it began. The calculation leaves out thermal and zero-point expansion.", "In our tests on crystals of molecules, so narrow a gap in r²SCAN+rVV10 was typically 25 to 40% narrower than HSE06's, which may itself be too narrow."]}, "run_times": {"this_property": ["Our DFT code, r²SCAN+rVV10 single point with Bader charges (80 atoms, 4×4×4 k-mesh): 50 s on 16 vCPUs (Intel Xeon)."]}}